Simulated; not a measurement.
{"series": "Interstitial H, in a stack of amorphous HfO₂ between W(110) electrodes with 6.2 more O per nm², by its depth", "what_changes": "its depth", "about": "These values are gathered from the members' own records, and the series may have further members that aren't given here. A pair of members is compared in the methods that have both. The methods disagree on it if two put it in opposite orders, each by more than any stated margin, and it's otherwise too close to tell if one is within that margin. Signs are counted likewise. A percentage is null where the mean size is within the margin. Agreement between methods doesn't show that they're right.", "quantities": [{"quantity": "the formation energy at the electrode's Fermi level, with atoms from their elements, in eV"}, {"quantity": "the shift of the electron barrier at the nearer interface, in eV", "methods_and_checks": ["Plane-wave PAW DFT, with waves that fade out about a cutoff of 510 eV and end at 561, a shifted 2×2×1 k-mesh and 0.2 eV of Gaussian smearing, extrapolated to none. The meta-GGA r²SCAN relaxed all the atoms, and so did the screened hybrid HSE06 for a defect that was put over 3.5 Å into the oxide. The other values, with the meta-GGA LAK's and the GGA PBEsol's, are single points on r²SCAN's structures. Each functional's last run had a search for lower electronic states, and a free spin unless a note says otherwise. A hybrid gives the oxide the widest gap of these, and is the least suited to the metal. Against 10 measured barriers for electrons, in stacks with stoichiometric interfaces, HSE06 was 1.34 eV off on average (42% of their size), mostly too low. That failed our check, as it did no better between like cases than predicting no change. Against 8 measured barriers for electrons, in stacks with oxidised interfaces, HSE06 was 0.80 eV off on average (25% of their size), mostly too low. That failed our check, as it did no better between like cases than predicting no change. A defect's shift of the barrier had the measured sign in 9 of 9 cases in HSE06, as a median over sites, though 7 of those medians were under 0.1 eV. No formation energy or size of a shift was checked. The members also differ in their sites' own bonding. The cell is neutral, so any charge on the defect comes from the electrodes, whose Fermi level sets it. Every value is for this cell's 8.8 × 10¹³ defects per cm², with no correction to a lone defect. Inside the oxide that density favours smaller charges, lowers a positive defect's levels and raises a negative one's. No value has vibrations or temperature. "], "members": [{"member": "3.8 Å inside the electrode from interface 1", "HSE06": 0.0, "LAK": 0.0, "r²SCAN": 0.0, "PBEsol": 0.0}, {"member": "1.2 Å from the electrode's outer plane at interface 1", "HSE06": 0.01, "LAK": 0.02, "r²SCAN": 0.02, "PBEsol": 0.02}], "agreement": {"margin": 0.02, "all methods": {"on_each_member's_sign": {"agree": 0, "disagree": 0, "too_close_to_tell": 2}, "on_each_pair's_order": {"agree": 0, "disagree": 0, "too_close_to_tell": 1}}, "LAK against HSE06": {"on_each_member's_sign": {"agree": 0, "disagree": 0, "too_close_to_tell": 2}, "on_each_pair's_order": {"agree": 0, "disagree": 0, "too_close_to_tell": 1}, "mean_difference": 0.005, "mean_absolute_difference_as_percent_of_the_mean_size": null, "mean_absolute_difference_in_changes_between_members_as_percent_of_their_mean_size": null}, "r²SCAN against HSE06": {"on_each_member's_sign": {"agree": 0, "disagree": 0, "too_close_to_tell": 2}, "on_each_pair's_order": {"agree": 0, "disagree": 0, "too_close_to_tell": 1}, "mean_difference": 0.005, "mean_absolute_difference_as_percent_of_the_mean_size": null, "mean_absolute_difference_in_changes_between_members_as_percent_of_their_mean_size": null}, "PBEsol against HSE06": {"on_each_member's_sign": {"agree": 0, "disagree": 0, "too_close_to_tell": 2}, "on_each_pair's_order": {"agree": 0, "disagree": 0, "too_close_to_tell": 1}, "mean_difference": 0.005, "mean_absolute_difference_as_percent_of_the_mean_size": null, "mean_absolute_difference_in_changes_between_members_as_percent_of_their_mean_size": null}}}]}